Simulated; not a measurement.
{"formula": "BaSi2O5", "space_group": "Pnma", "property": "vacancy", "of": {"defect": "Si vacancy", "charge": 0}, "method": {"name": "r²SCAN supercell, relaxed in a fixed cell", "program": "dft", "known_error": "In 25 pure metals the vacancy's energy was 0.3 eV from the measured one on average and up to 1.1 eV off, and five vacancies other than O's in compounds with a gap were 0.2 to 1.1 eV too low; no alloy or metallic compound was checked, and of magnetic compounds only two oxides, whose O vacancies were 0.3 and 0.9 eV too high."}, "notes": ["It is in a supercell of 128 atoms that repeats every 12.0 Å.", "In the compound the chemical potential of Si is at most its element's, and wherever it is lower, the vacancy costs less by as much.", "Only the neutral defect was calculated, though in a crystal with a gap a charged one may cost less.", "The remaining notes are on the crystal's structure and ground state.", "The gap in r²SCAN is typically 20 to 30% too narrow, by our tests."], "caution": "Some of these results are doubtful; see the notes after them.", "values": {"formation_energy_with_its_atom_put_in_its_element_eV": 12.97, "element_as": "Si (space group Fd-3m)", "change_of_net_moment_muB": 0.0}, "structure": {"cell": {"a": 13.56, "b": 7.699, "c": 4.632}, "sites": [["Ba", "4c", 0.0437, 0.25, 0.2155], ["Si", "8d", 0.1834, 0.5481, 0.6378], ["O", "4c", 0.3383, 0.25, 0.0446], ["O", "8d", 0.0865, 0.0374, 0.7618], ["O", "8d", 0.219, 0.0541, 0.3458]], "relaxed_in": "r²SCAN", "starting_structure": "a measured one from the Crystallography Open Database"}, "ground_state": {"method": "r²SCAN", "program": "dft", "energy_above_hull_meV_per_atom": 0, "magnetic_order": "none"}, "notes_on_the_results": {"notes": ["With no atom moved, it would take 18.35 eV in a run without spin, and perhaps far less with spin.", "Relaxing moves the nearest atoms: 4 O by between 0.45 Å inwards and 0.14 Å outwards. That counts only the distance from the site, and the whole move is up to 1.85 Å. The distances that shorten by 0.4 Å or more, to under 3.6 Å, are 1 O–O from 2.64 to 1.42 Å, 1 O–O from 2.76 to 1.46 Å, 1 O–Si from 4.03 to 2.56 Å, 1 O–Si from 3.57 to 2.68 Å, 1 O–O from 3.25 to 2.76 Å, 1 O–O from 4.58 to 2.88 Å and 2 more, which may include new bonds.", "The crystal's gap in r²SCAN is 5.50 eV, and the vacancy leaves 4.0 electrons in it, about 0.4 eV above the valence band, and 4.0 electrons in it, about 1.1 eV above the valence band, and 2.0 empty states in it, about 4.5 eV above the valence band. Further filled levels lie up to about 0.1 eV above the valence band.", "A learned potential (PET-OMat) gave DFT its first guess. It also pushed the atoms around this vacancy to look for other minima, and the lowest that it reached in that way led DFT to a higher form. Six further starting structures for DFT had a new bond or two between the vacancy's anions. One of those gave the lowest form. Also relaxed: the same site from a starting structure with bonded anions, 0.08 eV higher (its largest move is O's 2.98 Å, its shortest new contact is O–O at 1.44 Å and its highest filled level lies about 1.4 eV above the valence band); the same site from the undistorted crystal, 0.40 eV higher (its largest move is O's 2.25 Å, its shortest new contact is O–O at 1.47 Å and its highest filled level lies about 1.4 eV above the valence band); the same site from a pushed guess, 0.58 eV higher (its largest move is O's 1.05 Å, its shortest new contact is O–O at 1.32 Å and its highest filled level lies about 0.6 eV above the valence band); the same site from a starting structure with bonded anions, 1.09 eV higher."]}, "run_times": {"this_property": ["The learned potential PET-OMat, relaxations of a supercell with a vacancy (127 atoms, 1 defect position): 5.0 min on 16 vCPUs (AMD EPYC).", "r²SCAN relaxation in a fixed cell, 10 runs (4 k-points): from 66 s (128 atoms, 8 steps) to 4.5 min (127 atoms, 36 steps) on 16 vCPUs (AMD EPYC), summing to 23 min.", "r²SCAN single point, 22 runs (127 atoms): from 38 s (4 k-points) to 2.4 min (4 k-points, spin-polarised) on 16 vCPUs (AMD EPYC), summing to 24 min.", "r²SCAN single point, 2 runs (32 atoms): 16 s (16 k-points) and 26 s (32 k-points) on 4 vCPUs (AMD EPYC).", "Together these used 14 vCPU-hours.", "Its runs, timed or not, include those on the perfect crystal, but not any shared ones behind its element's energy."]}}